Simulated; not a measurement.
{"formula": "SrGeTeO6", "space_group": "P312", "property": "Pockels effect", "method": {"name": "r²SCAN perturbation theory for χ⁽²⁾, the Raman tensors, the Born charges and the vibrations at Γ, in a clamped cell at 0 K and at low optical frequency", "program": "The DFT code, with our own scripts for combining those by Veithen, Gonze and Ghosez's formula", "known_error": "In our tests on ten bulk crystals with gaps over 1.5 eV in r²SCAN, a main entry was typically 16% from the measured one and 0.6 to 1.3 times it, but three or four times off against films of AlN and GaN, and other entries were rougher."}, "notes": ["r is in Voigt's notation, with x along a and z along c. Symmetry gives the entries that aren't listed, and all change sign in the inverted crystal.", "Each largest value is over all polarisations of the light and directions of the field. The field's sense, which isn't given, is the one that makes r positive, and its parts' signs follow that.", "A field E changes the refractive index n by −n³rE/2.", "The values leave out spin–orbit coupling.", "The remaining notes are on the crystal's structure and ground state.", "The gap in r²SCAN is typically 20 to 30% too narrow, by our tests."], "values": {"largest_r_pm_per_V": 0.66, "largest_n3r_pm_per_V": 4.18, "largest_n3r_over_the_permittivity_along_the_field_pm_per_V": 0.41, "of_the_largest_r": {"light_polarised": "at θ = 86° from z and φ = 0° from x", "field": "at θ = 90° from z and φ = 90° from x", "electrons_part_pm_per_V": 0.41, "ions_part_pm_per_V": 0.25, "clamped_permittivity_along_the_field": 10.1, "vibrations_that_give_most": [{"frequency_cm-1": 321, "part_pm_per_V": 0.34, "kinetic_energy": "82% on O and 11% on Ge"}, {"frequency_cm-1": 527, "part_pm_per_V": -0.34, "kinetic_energy": "89% on O"}, {"frequency_cm-1": 126, "part_pm_per_V": 0.12, "kinetic_energy": "77% on Sr"}]}, "r_pm_per_V": {"r22": 0.66, "r41": 0.04}, "electrons_parts_pm_per_V": {"r22": 0.41, "r41": 0.0}, "ions_parts_pm_per_V": {"r22": 0.25, "r41": 0.04}, "refractive_indices_for_light_polarised": {"across c": 1.846, "along c": 1.69}}, "structure": {"cell": {"a": 5.079, "c": 5.442}, "sites": [["Sr", "1a", 0, 0, 0], ["Ge", "1d", "1/3", "2/3", 0.5], ["Te", "1f", "2/3", "1/3", 0.5], ["O", "6l", 0.004, 0.3823, 0.6977]], "relaxed_in": "r²SCAN", "starting_structure": "a measured one from the Crystallography Open Database"}, "ground_state": {"method": "r²SCAN", "program": "dft", "energy_above_hull_meV_per_atom": 0, "magnetic_order": "none"}, "notes_on_the_results": {"notes": ["The electrons' response keeps r²SCAN's own gap, which is about 4.0 eV on its k-mesh, though a mesh can miss the band edges. The cell is clamped, as above its acoustic resonances, so the part that a piezoelectric strain adds is left out.", "The product n³r is largest for about the same light and field as r.", "The ratio of n³r to the clamped permittivity along the field is largest for about the same light and field as r."]}, "run_times": {"this_property": ["r²SCAN DFPT Raman tensors and χ⁽²⁾ with their ground state (9 atoms, 3×3×3 k-mesh, 4×4×4 k-mesh for the density and further k-points of its own for the field's response): 12 s on 16 vCPUs (AMD EPYC).", "r²SCAN DFPT Γ-point phonons, permittivity and Born charges with their ground state (9 atoms, 81 k-points, 81-point k-mesh for the density and further k-points of its own for the field's response): 14 s on 16 vCPUs (AMD EPYC).", "Together these used 6.9 vCPU-minutes."]}}